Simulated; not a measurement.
{"formula": "TlAgS", "space_group": "Pnma", "property": "Seebeck coefficient against doping and temperature", "of": {"carriers": "electrons"}, "method": {"name": "Boltzmann equation at a constant relaxation time, on HSE06's bands with spin–orbit coupling, as our own script fitted them to its levels and r²SCAN's", "program": "The DFT code and BoltzTraP2 26.3.1", "known_error": "In our tests on 16 doped crystals with gaps under 1 eV in r²SCAN, it missed 66 measured coefficients by 20 μV/K in the median, and nine in ten by under 70. Our checks add no k-points between the lines that a note describes, so a value can occasionally be off by several times what they show, above all where many bands cross near an edge, as in a supercell."}, "notes": ["Each mass is that of one parabolic band with as many electrons and the same conductivity or Seebeck coefficient. Those are of the electrons alone, and count the undoped crystal's own among them.", "The values without an axis are for grains of all orientations side by side.", "While one sign of carrier conducts, the coefficient depends on how the relaxation time changes with energy, and not on its length. The second set of values has scattering in proportion to the density of states, which in doped crystals missed measurements by more, nearly always falling short, and sometimes had the wrong sign.", "Doping only moves the Fermi level in the static crystal's bands, which is crude at 10²¹ per cm³. Phonon drag and polarons are left out, and whether the crystal can be so doped or so heated isn't calculated.", "The remaining notes are on the crystal's structure and ground state.", "r²SCAN puts Cu's and Ag's filled d levels too high, so such a compound's gap is typically 0.6 to 1.1 eV too narrow, and can close."], "caution": "Some of these results are doubtful; see the notes after them.", "structure": {"cell": {"a": 9.235, "b": 4.4, "c": 7.181}, "sites": [["Tl", "4c", -0.0011, 0.25, 0.2279], ["Ag", "4c", 0.2349, 0.25, 0.5721], ["S", "4c", 0.3053, 0.25, 0.9105]], "relaxed_in": "r²SCAN", "starting_structure": "a calculated one from the Materials Project"}, "values": {"net_doping_per_cm3": [1e+18, 1e+19, 1e+20, 1e+21], "seebeck_coefficient_microvolt_per_K": {"300 K": [-408, -214, -60, null], "600 K": [-487, -290, -113, null], "900 K": [-520, -345, -165, -96]}, "seebeck_coefficient_with_scattering_by_density_of_states_microvolt_per_K": {"300 K": [-377, -189, -42, null], "600 K": [-455, -259, -80, null], "900 K": [-487, -298, -109, 18]}, "seebeck_coefficient_by_axis_microvolt_per_K": {"a": {"300 K": [-409, -220, null, null], "600 K": [-503, -308, -133, null], "900 K": [-563, -374, -196, -112]}, "b": {"300 K": [-406, -213, -58, null], "600 K": [-483, -286, -108, null], "900 K": [-513, -336, -154, -77]}, "c": {"300 K": [-409, -215, -58, null], "600 K": [-486, -289, -110, null], "900 K": [-505, -343, -164, -108]}}, "conductivity_over_relaxation_time_1e18_per_ohm_m_s": {"300 K": [0.077, 0.76, 7.1, null], "600 K": [0.073, 0.73, 6.9, null], "900 K": [0.072, 0.69, 6.6, 50]}, "conductivity_over_relaxation_time_by_axis_1e18_per_ohm_m_s": {"a": {"300 K": [0.035, 0.34, null, null], "600 K": [0.036, 0.36, 3.8, null], "900 K": [0.039, 0.38, 4.0, 45]}, "b": {"300 K": [0.14, 1.3, 12, null], "600 K": [0.13, 1.3, 12, null], "900 K": [0.12, 1.2, 11, 64]}, "c": {"300 K": [0.06, 0.59, 5.5, null], "600 K": [0.057, 0.57, 5.3, null], "900 K": [0.056, 0.53, 5.0, 40]}}, "undoped_seebeck_coefficient_microvolt_per_K": {"600 K": -219, "900 K": -143}, "undoped_seebeck_coefficient_with_scattering_by_density_of_states_microvolt_per_K": {"600 K": -590, "900 K": -433}, "undoped_seebeck_coefficient_by_axis_microvolt_per_K": {"a": {"600 K": -677, "900 K": -546}, "b": {"600 K": -282, "900 K": -157}, "c": {"600 K": null, "900 K": 44}}, "undoped_conductivity_over_relaxation_time_1e18_per_ohm_m_s": {"600 K": 0.0004, "900 K": 0.017}, "undoped_conductivity_over_relaxation_time_by_axis_1e18_per_ohm_m_s": {"a": {"600 K": 0.00015, "900 K": 0.0066}, "b": {"600 K": 0.00066, "900 K": 0.028}, "c": {"600 K": 0.0004, "900 K": 0.016}}, "undoped_carriers_of_each_sign_per_cm3": {"600 K": 3500000000000000.0, "900 K": 1.5e+17}, "fermi_level_above_the_conduction_band_bottom_eV": {"300 K": [-0.06, 0.01, 0.15, null], "600 K": [-0.17, -0.05, 0.14, null], "900 K": [-0.3, -0.12, 0.11, 0.5]}, "conductivity_mass_in_electron_masses": {"300 K": [0.37, 0.37, 0.4, null], "600 K": [0.39, 0.39, 0.41, null], "900 K": [0.41, 0.41, 0.43, 0.57]}, "seebeck_mass_in_electron_masses": {"300 K": [0.51, 0.5, 0.44, null], "600 K": [0.48, 0.47, 0.45, null], "900 K": [0.48, 0.49, 0.51, 1.1]}, "highest_power_factor_over_relaxation_time_1e10_W_per_m_K2_s": {"300 K": null, "600 K": 26, "900 K": 46}, "doping_at_that_power_factor_per_cm3": {"300 K": null, "600 K": 9e+20, "900 K": 1e+21}, "seebeck_coefficient_at_that_power_factor_microvolt_per_K": {"300 K": null, "600 K": -76, "900 K": -96}, "with_a_coefficient_of_at_least_100_microvolt_per_K": {"highest_power_factor_over_relaxation_time_1e10_W_per_m_K2_s": {"300 K": 3.9, "600 K": 9.2, "900 K": 43}, "doping_at_that_power_factor_per_cm3": {"300 K": 2e+19, "600 K": 6e+19, "900 K": 8e+20}, "seebeck_coefficient_at_that_power_factor_microvolt_per_K": {"300 K": -152, "600 K": -150, "900 K": -101}}, "gap_of_these_bands_eV": 0.98}, "ground_state": {"method": "r²SCAN", "program": "dft", "energy_above_hull_meV_per_atom": 13, "magnetic_order": "none"}, "notes_on_the_results": {"notes": ["The bands are r²SCAN's, corrected by a fit to HSE06's own levels at 50 k-points. Near the edges the fit misses a point that is left out of it by about 9 meV, on average.", "The bands have a gap of 0.98 eV, against a gap of 0.56 eV in r²SCAN with spin–orbit coupling. HSE06 was made self-consistent on a thin k-mesh, which can widen a narrow gap by about 0.05 eV.", "Within 0.3 eV of their bottom, the conduction bands have minima at a point near k = (0.12, 0, 0) (2 valleys). Here k is in the reciprocal axes of the conventional cell. Valleys with a barrier of under 15 meV between them count as one. Where two bands cross, the interpolation can make the crossing look like a valley.", "The sums count the calculated bands' states within 1.2 eV of the band edges, with BoltzTraP2's limit on the Fermi function's argument (fd._FD_XMAX) set to 60. For the second set, our script finds the mean squared velocity at each energy in bins of 0.005 meV, on up to eight randomly shifted k-meshes.", "BoltzTraP2 interpolated the bands from 369 k-points that symmetry leaves distinct, and misses further points near the edges by about 1 meV. The crystal's lattice planes lie up to 9.2 Å apart, so each k-point near a band edge was put on a line of 12 across the zone, at right angles to those planes. As a check, the sums were repeated with lines of half as many, and with a Fourier series that is smoother from one line to the next, each time with other random shifts. That changes the given tables of Seebeck coefficients and conductivities by 4% or less, with a coefficient's size taken as at least 86 μV/K and at most 500. Any that it changes by over 5%, or doesn't give, is null, as is an axis's coefficient wherever its conductivity is. So is any mass or power factor that rests on one, or itself changes by over 10%, or whose best doping isn't settled.", "The undoped crystal's own electrons and holes change the coefficient by 10 μV/K or more up to 10¹⁸ per cm³ at 900 K, and the second set's often at heavier doping and lower temperature too. Those values hang on the gap, and on giving electrons and holes the same relaxation time.", "The undoped values hang on the gap, and the coefficient above all on the assumption that electrons and holes have the same relaxation time. At 600 K they hold only for a perfect crystal, since a real one's defects can outnumber so few carriers. At 300 K so few carriers cross the gap that they aren't given.", "A Seebeck coefficient is also null where the Fermi level would lie over 0.5 eV beyond the gap, which wasn't calculated.", "The highest power factor is sought among the dopings of 10¹⁷ to 10²¹ per cm³ that give the coefficient the carriers' own sign, and leave the Fermi level within 0.5 eV of the gap. At 600 and 900 K it is still rising at one of those limits. At 600 and 900 K its coefficient is under 100 μV/K in size, so the carriers' own conduction of heat would leave a poor thermoelectric.", "The remaining notes are on the crystal's structure and ground state.", "The crystal's relaxation moved far from the starting structure."]}, "run_times": {"this_property": ["r²SCAN+SOC single point with band energies, 6 runs (12 atoms, 60 k-points): from 16 s (bands at 8 k-points) to 37 s (bands at 70 k-points) on 16 vCPUs (Intel Xeon), summing to 2.5 min.", "Gaussian-process model of a hybrid's correction to the bands, 4 runs: 1 to 2 s each on 4 vCPUs (AMD EPYC), summing to 5 s.", "HSE06+SOC single point with band energies, 4 runs (12 atoms, 18 k-points, light settings): from 49 s (bands at 9 k-points) to 96 s (bands at 12 k-points) on 32 vCPUs (Intel Xeon), summing to 5.2 min.", "r²SCAN+SOC single point with band energies, 3 runs (12 atoms, 60 k-points, bands at 74 k-points): 65 to 73 s each on 16 vCPUs (Intel Xeon), summing to 3.5 min.", "BoltzTraP2, band interpolation and Boltzmann transport, 3 runs (12 atoms, 8 bands): from 20 s to 28 s (both of those: 369 irreducible k-points) on 4 vCPUs (Intel Xeon), summing to 73 s.", "BoltzTraP2, band interpolation and search for valleys (12 atoms, 8 bands, 153 irreducible k-points): 10 s on 4 vCPUs (Intel Xeon).", "Together these used 4.5 vCPU-hours."]}}